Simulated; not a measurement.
{"material": "PbSnO₃/KTa₀.₂₅Sb₀.₇₅O₃ on PbSnO₃(001)", "family": "junctions of perovskite oxides", "design": {"substrate": "PbSnO3", "face": "001", "first": "PbSnO3", "second": "KTa0.25Sb0.75O3"}, "junction": "PbSnO₃/KTa₀.₂₅Sb₀.₇₅O₃ on PbSnO₃(001)", "structure": "perovskite", "substrate": "PbSnO₃", "face": "(001)", "method": {"program": "dft", "version": "0.2.0 for most permittivities and relaxations of superlattices", "settings": "PAW at 520 eV. Each layer is relaxed in r²SCAN as a strained bulk crystal. Its band edges are those of a dielectric-dependent hybrid, which is PBE0 with its share of exact exchange set once to the inverse of the layer's electronic permittivity in r²SCAN. r²SCAN adds the shifts from a finer k-mesh and from spin–orbit coupling. The potentials at the atoms of an r²SCAN superlattice line up the two layers, whose middles are held while the interfaces relax, and the barriers are the mean of its two interfaces'."}, "check_against_measurements": {"summary": "The barrier for holes was compared with five measured junctions (Schafranek et al., 2011; Treske et al., 2015; Baniecki et al., 2017; Kim et al., 2019; Hoffmann et al., 2026), which are too few for a verdict. Two of the five are photoemission values that their authors think 0.3 and 0.4 eV too small, and two more junctions were left out since laboratories disagree. Its mean error was 0.58 eV in a value, more than the measured values' mean size of 0.34 eV, and 0.43 eV in a change between two junctions, which beats predicting no change (0.73 eV) only through one of the five. Two barriers calculated as 1.1 eV were measured as 0.16 and 0.30 eV, and one calculated as −0.54 eV as 0.15 eV. HSE06, which hadn't been chosen beforehand, did better on the same five, with 0.37 eV in a value and 0.16 eV in a change. The barrier for electrons did worse than predicting no change, with a mean error of 1.2 eV on six junctions, whose values were derived from valence offsets and gaps, or from tunnelling fits that their authors call underestimates (Kim et al., 2017 and 2019; Cho et al., 2021). Alloys and the gaps are unchecked.", "properties": {"barrier for holes": {"bar": "missed, with too few cases, an error in a change of 0.43 eV, against a bar of 0.35 and 0.73 for predicting no change, and an error in a value of 0.58 eV, against a bar of 0.17", "least_change_taken_as_resolved": "0.75 eV"}}, "failed": {"barrier for electrons": "an error in a change of 0.83 eV, against a bar of 0.13 and 0.27 for predicting no change"}}, "warnings": "An alloy is one small ordered cell, the interfaces are undoped, and the atoms don't vibrate. Whether a layer could be grown, or would relax its strain, separate or take another structure, is untested. Each bulk layer keeps a centre of inversion, so a ferroelectric is calculated unpolarised. The superlattice's free planes can polarise. In five junctions with a titanate, barring their moves in the plane changed the r²SCAN line-up by up to 0.05 eV. Relaxed in the DFT code's r²SCAN, eleven alloys' lattice constants lay from 0.1% below to 0.8% above the interpolated ones, so an alloy's strains can be out by that much. Two B cations in equal amounts are in rock-salt order, whose gap may be far from a random alloy's. The layers share an AO plane at one interface and a BO₂ plane at the other, and the barriers are the mean of the two. Those planes leave no charge even where the cations' valences differ, so any electron gas is left out.", "definitions": "The barrier for electrons is the second layer's conduction edge less the first's, and that for holes is the first's valence edge less the second's. Of the four methods, the last is the result, and the only one that the check against measurements speaks of. The substrate only sets the lattice in the plane. Strain is positive under tension, against a lattice that in an alloy is interpolated linearly between calculated ones.", "barriers_from_the_first_layer_into_the_second_eV": {"r²SCAN": {"electrons": -1.566, "holes": 0.307}, "HSE06": {"electrons": -1.591, "holes": 0.598}, "dielectric-dependent hybrid": {"electrons": -1.457, "holes": 0.81}, "that hybrid with spin–orbit coupling": {"electrons": -1.417, "holes": 0.799}}, "calculated_alignment": "staggered (type II)", "layers": [{"material": "PbSnO₃", "is_an_ordered_model_of_an_alloy": false, "strains_along_the_cell_vectors_in_the_plane_percent": [0.0, 0.0], "principal_strains_in_the_plane_percent": [0.0, 0.0], "strain_along_the_growth_percent": -0.24, "mean_bonds_A": {"Sn–O": 2.066}, "mean_B_O_B_angles_degrees": {"in the plane": 160.4, "across the plane": 159.3}, "electronic_permittivity_r2scan": 5.58, "share_of_exact_exchange": 0.179, "orbitals_of_the_edges_r2scan": {"valence": {"O 2p": 0.794, "Pb 6s": 0.194, "Pb 6p": 0.005}, "conduction": {"O 2s": 0.125, "O 2p": 0.263, "Sn 5s": 0.56, "Pb 6s": 0.045, "Pb 6p": 0.006}}, "gap_eV": {"r²SCAN": 2.191, "HSE06": 2.878, "dielectric-dependent hybrid": 3.022, "that hybrid with spin–orbit coupling": 3.003}, "structure_before_relaxing_A": {"symbols": ["O", "O", "O", "O", "O", "O", "O", "O", "O", "O", "O", "O", "Sn", "Sn", "Sn", "Sn", "Pb", "Pb", "Pb", "Pb"], "cell": [[5.759, 0.0, 0.0], [0.0, 5.759, 0.0], [0.0, 0.0, 8.144]], "positions": [[1.295775, 1.583725, -0.203611], [4.175275, 1.295775, 0.203611], [1.583725, 4.463225, -0.203611], [4.463225, 4.175275, 0.203611], [0.287934, 0.0, 2.036], [2.591566, 2.8795, 2.036], [1.295775, 1.583725, 4.275611], [4.175275, 1.295775, 3.868389], [1.583725, 4.463225, 4.275611], [4.463225, 4.175275, 3.868389], [-0.287934, 0.0, 6.108], [3.167434, 2.8795, 6.108], [0.0, 0.0, 0.0], [2.8795, 2.8795, 0.0], [0.0, 0.0, 4.072], [2.8795, 2.8795, 4.072], [2.8795, 0.0, 2.036], [0.0, 2.8795, 2.036], [2.8795, 0.0, 6.108], [0.0, 2.8795, 6.108]]}, "structure_after_relaxing_A": {"symbols": ["O", "O", "O", "O", "O", "O", "O", "O", "O", "O", "O", "O", "Sn", "Sn", "Sn", "Sn", "Pb", "Pb", "Pb", "Pb"], "cell": [[5.759, 0.0, 0.0], [0.0, 5.759, 0.0], [0.0, 0.0, 8.124748]], "positions": [[1.300225, 1.57681, 7.831419], [4.179725, 1.30269, 0.293329], [1.579275, 4.45631, 7.831419], [4.458775, 4.18219, 0.293329], [0.369822, 0.029134, 2.031187], [2.509678, 2.908634, 2.031187], [1.300225, 1.57681, 4.355703], [4.179725, 1.30269, 3.769045], [1.579275, 4.45631, 4.355703], [4.458775, 4.18219, 3.769045], [5.389178, -0.029134, 6.093561], [3.249322, 2.850366, 6.093561], [0.0, -0.0, 0.0], [2.8795, 2.8795, 0.0], [0.0, -0.0, 4.062374], [2.8795, 2.8795, 4.062374], [2.92934, -0.06949, 2.031187], [-0.04984, 2.81001, 2.031187], [2.82966, 0.06949, 6.093561], [0.04984, 2.94899, 6.093561]]}}, {"material": "KTa₀.₂₅Sb₀.₇₅O₃", "is_an_ordered_model_of_an_alloy": true, "strains_along_the_cell_vectors_in_the_plane_percent": [2.55, 2.55], "principal_strains_in_the_plane_percent": [2.55, 2.55], "strain_along_the_growth_percent": -0.97, "mean_bonds_A": {"Ta–O": 2.011, "Sb–O": 2.014}, "mean_B_O_B_angles_degrees": {"in the plane": 180.0, "across the plane": 180.0}, "electronic_permittivity_r2scan": 4.44, "share_of_exact_exchange": 0.225, "orbitals_of_the_edges_r2scan": {"valence": {"O 2p": 1.0}, "conduction": {"O 2s": 0.192, "O 2p": 0.248, "Ta 6s": 0.037, "Sb 5s": 0.498, "K 4s": 0.015}}, "gap_eV": {"r²SCAN": 0.932, "HSE06": 1.885, "dielectric-dependent hybrid": 2.375, "that hybrid with spin–orbit coupling": 2.384}, "structure_before_relaxing_A": {"symbols": ["O", "O", "O", "O", "O", "O", "O", "O", "O", "O", "O", "O", "Ta", "Sb", "Sb", "Sb", "K", "K", "K", "K"], "cell": [[5.759, 0.0, 0.0], [0.0, 5.759, 0.0], [0.0, 0.0, 7.823082]], "positions": [[1.295775, 1.583725, -0.195583], [4.175275, 1.295775, 0.195583], [1.583725, 4.463225, -0.195583], [4.463225, 4.175275, 0.195583], [0.287942, 0.0, 1.955771], [2.591558, 2.8795, 1.955771], [1.295775, 1.583725, 4.107124], [4.175275, 1.295775, 3.715959], [1.583725, 4.463225, 4.107124], [4.463225, 4.175275, 3.715959], [-0.287942, 0.0, 5.867312], [3.167442, 2.8795, 5.867312], [0.0, 0.0, 0.0], [2.8795, 2.8795, 0.0], [0.0, 0.0, 3.911541], [2.8795, 2.8795, 3.911541], [2.8795, 0.0, 1.955771], [0.0, 2.8795, 1.955771], [2.8795, 0.0, 5.867312], [0.0, 2.8795, 5.867312]]}, "structure_after_relaxing_A": {"symbols": ["O", "O", "O", "O", "O", "O", "O", "O", "O", "O", "O", "O", "Ta", "Sb", "Sb", "Sb", "K", "K", "K", "K"], "cell": [[5.759, 0.0, 0.0], [0.0, 5.759, 0.0], [-2e-06, -3.5e-05, 7.864658]], "positions": [[1.435917, 1.435886, 7.864542], [4.323079, 1.435928, 8.9e-05], [1.435918, 4.323037, 7.864569], [4.32308, 4.323079, 0.000116], [0.00016, 2.4e-05, 1.97026], [2.879253, 2.879442, 1.968376], [1.440831, 1.440753, 3.932503], [4.318235, 1.440803, 3.932211], [1.440762, 4.318163, 3.932447], [4.318167, 4.318212, 3.932155], [5.758837, -5.8e-05, 5.894398], [2.879745, 2.879523, 5.896282], [0.0, -0.0, -0.0], [2.8795, 2.8795, -0.0], [-1e-06, -1.7e-05, 3.932329], [2.879499, 2.879483, 3.932329], [2.879461, -7e-06, 1.976998], [1.1e-05, 2.879496, 1.976998], [2.879537, -2.8e-05, 5.88766], [-1.4e-05, 2.879469, 5.88766]]}}], "superlattice": {"thicknesses_A": {"KTa₀.₂₅Sb₀.₇₅O₃": 21.6, "PbSnO₃": 26.4}, "atoms_held": [1, 3, 6, 8, 11, 14, 17, 20, 23, 26, 29, 31, 34, 36, 39, 42, 45, 48, 51, 53, 56, 59, 63, 66, 70, 73, 76, 79, 82, 85, 89, 92, 95, 98, 102, 105, 108, 111, 115, 118], "structure_before_relaxing_A": {"symbols": ["O", "O", "O", "O", "O", "O", "O", "O", "O", "O", "O", "O", "O", "O", "O", "O", "O", "O", "O", "O", "O", "O", "O", "O", "O", "O", "O", "O", "O", "O", "O", "O", "O", "Ta", "Ta", "Ta", "Sb", "Sb", "Sb", "Sb", "Sb", "Sb", "Sb", "Sb", "K", "K", "K", "K", "K", "K", "K", "K", "K", "K", "K", "O", "O", "O", "O", "O", "O", "O", "O", "O", "O", "O", "O", "O", "O", "O", "O", "O", "O", "O", "O", "O", "O", "O", "O", "O", "O", "O", "O", "O", "O", "O", "O", "O", "O", "O", "O", "O", "O", "O", "Sn", "Sn", "Sn", "Sn", "Sn", "Sn", "Sn", "Sn", "Sn", "Sn", "Sn", "Sn", "Sn", "Pb", "Pb", "Pb", "Pb", "Pb", "Pb", "Pb", "Pb", "Pb", "Pb", "Pb", "Pb", "Pb"], "cell": [[5.759, 0.0, 0.0], [0.0, 5.759, 0.0], [-6e-06, -9.6e-05, 48.033241]], "positions": [[1.435914, 1.435825, 48.033125], [1.435917, 1.435886, 7.864542], [1.435915, 1.435851, 15.7292], [4.323077, 1.435893, 7.864747], [4.323075, 1.435858, 15.729405], [1.435915, 4.322976, 48.033152], [1.435918, 4.323037, 7.864569], [1.435916, 4.323002, 15.729227], [4.323078, 4.323044, 7.864774], [4.323076, 4.323009, 15.729432], [0.00016, 2.4e-05, 1.97026], [0.000158, -1.1e-05, 9.834918], [0.000156, 5.758954, 17.699576], [2.879253, 2.879442, 1.968376], [2.879251, 2.879407, 9.833034], [2.879249, 2.879372, 17.697692], [1.440831, 1.440753, 3.932503], [1.440829, 1.440718, 11.797161], [1.440827, 1.440683, 19.661819], [4.318235, 1.440803, 3.932211], [4.318233, 1.440768, 11.796869], [4.318231, 1.440733, 19.661527], [1.440762, 4.318163, 3.932447], [1.44076, 4.318128, 11.797105], [1.440758, 4.318093, 19.661763], [4.318167, 4.318212, 3.932155], [4.318165, 4.318177, 11.796813], [4.318163, 4.318142, 19.661471], [5.758837, 5.758942, 5.894398], [5.758835, 5.758907, 13.759056], [2.879745, 2.879523, 5.896282], [2.879743, 2.879488, 13.76094], [2.879741, 2.879453, 21.625598], [0.0, -0.0, 0.0], [5.758998, 5.758965, 7.864658], [5.758996, 5.75893, 15.729316], [2.879498, 2.879465, 7.864658], [2.879496, 2.87943, 15.729316], [-1e-06, 5.758983, 3.932329], [5.758997, 5.758948, 11.796987], [5.758995, 5.758913, 19.661645], [2.879499, 2.879483, 3.932329], [2.879497, 2.879448, 11.796987], [2.879495, 2.879413, 19.661645], [2.879461, 5.758993, 1.976998], [2.879459, 5.758958, 9.841656], [2.879457, 5.758923, 17.706314], [1.1e-05, 2.879496, 1.976998], [9e-06, 2.879461, 9.841656], [7e-06, 2.879426, 17.706314], [2.879537, 5.758972, 5.88766], [2.879535, 5.758937, 13.752318], [5.758986, 2.879469, 5.88766], [5.758984, 2.879434, 13.752318], [5.758982, 2.879399, 21.616976], [1.30022, 1.576714, 23.365668], [1.30022, 1.576714, 31.490416], [1.30022, 1.576714, 39.615164], [4.17972, 1.302594, 23.952326], [4.17972, 1.302594, 32.077073], [4.17972, 1.302594, 40.201822], [4.179725, 1.30269, 0.293329], [1.579269, 4.456214, 23.365668], [1.579269, 4.456214, 31.490416], [1.579269, 4.456214, 39.615164], [4.45877, 4.182094, 23.952326], [4.45877, 4.182094, 32.077073], [4.45877, 4.182094, 40.201822], [4.458775, 4.18219, 0.293329], [0.369817, 0.029038, 25.690184], [0.369817, 0.029038, 33.814932], [0.369817, 0.029038, 41.93968], [2.509672, 2.908538, 25.690184], [2.509672, 2.908538, 33.814932], [2.509672, 2.908538, 41.93968], [1.30022, 1.576714, 28.0147], [1.30022, 1.576714, 36.139448], [1.30022, 1.576714, 44.264196], [4.17972, 1.302594, 27.428042], [4.17972, 1.302594, 35.55279], [4.17972, 1.302594, 43.677538], [1.579269, 4.456214, 28.0147], [1.579269, 4.456214, 36.139448], [1.579269, 4.456214, 44.264196], [4.45877, 4.182094, 27.428042], [4.45877, 4.182094, 35.55279], [4.45877, 4.182094, 43.677538], [5.389172, 5.72977, 21.62781], [5.389173, 5.72977, 29.752558], [5.389172, 5.72977, 37.877306], [5.389172, 5.72977, 46.002054], [3.249316, 2.85027, 29.752558], [3.249316, 2.85027, 37.877306], [3.249316, 2.85027, 46.002054], [5.758995, 5.758904, 23.658996], [5.758995, 5.758904, 31.783744], [5.758995, 5.758904, 39.908492], [2.879495, 2.879404, 23.658996], [2.879495, 2.879404, 31.783744], [2.879495, 2.879404, 39.908492], [2.8795, 2.8795, 0.0], [5.758995, 5.758904, 27.721371], [5.758995, 5.758904, 35.846118], [-5e-06, 5.758904, 43.970866], [2.879495, 2.879404, 27.721371], [2.879495, 2.879404, 35.846118], [2.879495, 2.879404, 43.970866], [2.929334, 5.689414, 25.690184], [2.929334, 5.689414, 33.814932], [2.929334, 5.689414, 41.93968], [5.709154, 2.809914, 25.690184], [5.709154, 2.809914, 33.814932], [5.709154, 2.809914, 41.93968], [2.829654, 0.069394, 21.62781], [2.829654, 0.069394, 29.752558], [2.829654, 0.069394, 37.877306], [2.829654, 0.069394, 46.002054], [0.049835, 2.948894, 29.752558], [0.049835, 2.948894, 37.877306], [0.049835, 2.948894, 46.002054]]}, "structure_after_relaxing_A": {"symbols": ["O", "O", "O", "O", "O", "O", "O", "O", "O", "O", "O", "O", "O", "O", "O", "O", "O", "O", "O", "O", "O", "O", "O", "O", "O", "O", "O", "O", "O", "O", "O", "O", "O", "Ta", "Ta", "Ta", "Sb", "Sb", "Sb", "Sb", "Sb", "Sb", "Sb", "Sb", "K", "K", "K", "K", "K", "K", "K", "K", "K", "K", "K", "O", "O", "O", "O", "O", "O", "O", "O", "O", "O", "O", "O", "O", "O", "O", "O", "O", "O", "O", "O", "O", "O", "O", "O", "O", "O", "O", "O", "O", "O", "O", "O", "O", "O", "O", "O", "O", "O", "O", "Sn", "Sn", "Sn", "Sn", "Sn", "Sn", "Sn", "Sn", "Sn", "Sn", "Sn", "Sn", "Sn", "Pb", "Pb", "Pb", "Pb", "Pb", "Pb", "Pb", "Pb", "Pb", "Pb", "Pb", "Pb", "Pb"], "cell": [[5.759, 0.0, 0.0], [0.0, 5.759, 0.0], [-6e-06, -9.6e-05, 48.033241]], "positions": [[1.429971, 1.405704, 47.831035], [1.435917, 1.435886, 7.864542], [1.435331, 1.435582, 15.710263], [4.323077, 1.435893, 7.864747], [4.323326, 1.436554, 15.747511], [1.43149, 4.368937, 47.829235], [1.435918, 4.323037, 7.864569], [1.435762, 4.322663, 15.709179], [4.323078, 4.323044, 7.864774], [4.322985, 4.321674, 15.746872], [0.082927, 0.005127, 1.961448], [0.000158, -1.1e-05, 9.834918], [0.064089, 5.755375, 17.695361], [2.793727, 2.882279, 2.003057], [2.879251, 2.879407, 9.833034], [2.790884, 2.879273, 17.693478], [1.436799, 1.438991, 3.97448], [1.440829, 1.440718, 11.797161], [1.477003, 1.408662, 19.760574], [4.325799, 1.43911, 3.906161], [4.318233, 1.440768, 11.796869], [4.325782, 1.438716, 19.551626], [1.436927, 4.327678, 3.97384], [1.44076, 4.318128, 11.797105], [1.472492, 4.339933, 19.75602], [4.325051, 4.32847, 3.905303], [4.318165, 4.318177, 11.796813], [4.324207, 4.319118, 19.558873], [5.743079, 5.760637, 5.905484], [5.758835, 5.758907, 13.759056], [2.905997, 2.88184, 5.896269], [2.879743, 2.879488, 13.76094], [3.052869, 2.828334, 21.583409], [-0.049284, 0.015889, -0.001436], [5.758998, 5.758965, 7.864658], [5.77111, 5.757966, 15.723389], [2.879498, 2.879465, 7.864658], [2.882118, 2.879032, 15.723978], [5.766818, 5.762884, 3.939836], [5.758997, 5.758948, 11.796987], [5.733398, 5.757539, 19.652983], [2.87517, 2.883265, 3.933309], [2.879497, 2.879448, 11.796987], [2.906322, 2.888653, 19.65181], [2.869292, 5.766581, 1.991011], [2.879459, 5.758958, 9.841656], [2.871575, 5.759679, 17.68751], [0.002867, 2.888524, 1.996596], [9e-06, 2.879461, 9.841656], [0.013649, 2.877052, 17.69143], [2.885121, 5.760936, 5.888702], [2.879535, 5.758937, 13.752318], [5.756436, 2.881473, 5.889069], [5.758984, 2.879434, 13.752318], [5.768001, 2.893586, 21.658316], [1.430554, 1.450256, 23.461091], [1.30022, 1.576714, 31.490416], [1.285644, 1.588227, 39.635608], [4.219123, 1.315279, 23.845232], [4.17972, 1.302594, 32.077073], [4.163111, 1.284633, 40.195264], [4.377842, 1.430925, 0.025149], [1.602776, 4.456342, 23.465062], [1.579269, 4.456214, 31.490416], [1.594066, 4.468329, 39.63639], [4.434968, 4.205042, 23.889482], [4.45877, 4.182094, 32.077073], [4.47659, 4.161291, 40.195824], [4.36795, 4.354168, 0.019986], [0.339602, -0.051318, 25.699589], [0.369817, 0.029038, 33.814932], [0.354928, 0.034164, 41.935996], [2.547569, 2.957176, 25.696542], [2.509672, 2.908538, 33.814932], [2.525082, 2.894218, 41.939139], [1.262771, 1.616109, 27.971057], [1.30022, 1.576714, 36.139448], [1.265848, 1.599705, 44.229018], [4.150148, 1.271586, 27.448814], [4.17972, 1.302594, 35.55279], [4.136267, 1.245205, 43.738315], [1.614015, 4.4892, 27.997267], [1.579269, 4.456214, 36.139448], [1.628712, 4.500641, 44.21048], [4.518208, 4.124553, 27.469426], [4.45877, 4.182094, 35.55279], [4.521836, 4.112112, 43.765933], [5.631565, 5.753445, 21.584628], [5.391585, 5.720926, 29.754689], [5.389172, 5.72977, 37.877306], [5.571158, 5.740692, 46.023162], [3.24449, 2.849383, 29.755493], [3.249316, 2.85027, 37.877306], [3.178718, 2.832, 45.990003], [5.771366, 5.748186, 23.665063], [5.758995, 5.758904, 31.783744], [5.751373, 5.754281, 39.904009], [2.876112, 2.872932, 23.659208], [2.879495, 2.879404, 31.783744], [2.88599, 2.877772, 39.904757], [2.882607, 2.896822, -0.006892], [5.74962, 5.766057, 27.724794], [5.758995, 5.758904, 35.846118], [0.002201, 5.749545, 43.966474], [2.888801, 2.87558, 27.725191], [2.879495, 2.879404, 35.846118], [2.867676, 2.87388, 43.968569], [2.864821, 5.667522, 25.625776], [2.929334, 5.689414, 33.814932], [2.898023, 5.690995, 41.943578], [5.722624, 2.870399, 25.696873], [5.709154, 2.809914, 33.814932], [5.730422, 2.789851, 41.94278], [2.762029, 0.086363, 21.716466], [2.83427, 0.072629, 29.746239], [2.829654, 0.069394, 37.877306], [2.784242, 0.070858, 46.025855], [0.040931, 2.964853, 29.739887], [0.049835, 2.948894, 37.877306], [-0.036421, 2.93461, 46.031715]]}}, "run_times": ["r²SCAN relaxation of a strained layer in the DFT code, 4 runs (20 atoms): 55 to 77 s each on 16 vCPUs (AMD EPYC, Intel Xeon).", "r²SCAN bands and permittivity of a strained layer in the DFT code, 2 runs (20 atoms): 134 to 135 s each on 16 vCPUs (AMD EPYC, Intel Xeon).", "r²SCAN, HSE06, dielectric-dependent hybrid and spin–orbit levels of a strained layer in the DFT code, 2 runs (20 atoms): 162 to 198 s each on 16 vCPUs (AMD EPYC, Intel Xeon).", "r²SCAN relaxation of the superlattice (120 atoms): 297 s on 16 vCPUs (AMD EPYC)."]}